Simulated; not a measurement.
{"formula": "BaGeO3", "space_group": "P2_12_12_1", "property": "band gap under pressure", "method": {"name": "r²SCAN, from cells of slightly less and more volume with the shape and atoms relaxed, at 0 K", "program": "dft", "known_error": "In our tests of r²SCAN on nine mostly stiff crystals without moments, the gap's dE/d ln V was on average 1.0 eV from the measured one and its dE/dP 7 meV per GPa, though a soft crystal's error per GPa can be many times that."}, "notes": ["The remaining notes are on the crystal's structure and ground state.", "A real form can lie above another if it is made at high pressure or temperature. DFT can also misrank two forms, as r²SCAN puts rutile above anatase, and hcp Co above bcc.", "The gap in r²SCAN is typically 20 to 30% too narrow, by our tests."], "values": {"gap_slope_with_pressure_meV_per_GPa": 54.0, "gap_slope_with_log_volume_eV": -2.98, "least_direct_gap_slope_with_log_volume_eV": -1.65, "hydrostatic_bulk_modulus_GPa": 55.1}, "structure": {"cell": {"a": 4.625, "b": 5.733, "c": 12.88}, "sites": [["Ba", "4a", 0.2239, 0.1832, 0.3606], ["Ge", "4a", 0.1745, 0.8072, 0.5761], ["O", "4a", 0.2096, 0.2864, 0.9491], ["O", "4a", 0.2371, 0.1025, 0.5884], ["O", "4a", 0.2446, 0.6154, 0.6757]], "relaxed_in": "r²SCAN", "starting_structure": "a calculated one from the Materials Project"}, "ground_state": {"method": "r²SCAN", "program": "dft", "energy_above_hull_meV_per_atom": 15, "band_gap_eV": 4.38, "magnetic_order": "none"}, "notes_on_the_results": {"notes": ["With 2% less and more volume (steps of 0.02 in ln V), and the shape and atoms relaxed, the pressure changes by +1.15 and −1.05 GPa, which is a bulk modulus of 55.1 GPa. Each 1% of volume changes a by 0.28%, b by 0.26% and c by 0.45%.", "The r²SCAN gap changes by +59 meV when squeezed and by −60 meV when stretched, so dE/d ln V is −2.98 eV and dE/dP is 54.0 meV per GPa.", "The least direct gap changes by +32 meV when squeezed and by −34 meV when stretched, so its dE/d ln V is −1.65 eV and its dE/dP is 30.0 meV per GPa.", "The remaining notes are on the crystal's structure and ground state.", "The crystal lies 15 meV per atom above another structure of this formula, one from OQMD in space group C2/c."]}, "run_times": {"this_property": ["r²SCAN relaxation in a fixed cell, 6 runs (20 atoms, 120 k-points): from 31 s (3 steps) to 2.9 min (7 steps) on 16 vCPUs, summing to 7.4 min.", "r²SCAN single point with band energies, 3 runs (20 atoms): from 13 s (24 k-points, bands at 39 k-points) to 19 s (24 k-points, bands at 33 k-points) on 16 vCPUs, summing to 46 s.", "Together these used 2.2 vCPU-hours."]}}